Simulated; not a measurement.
{"series": "surface segregation, as the dopant changes (its sublattice: cation sites; crystal: AlN; face: (0001)-2×2 with N adatoms; cover: H)", "what_changes": "the dopant", "about": "These values are gathered from the members' own records, and the series may have further members that aren't given here. A pair of members is compared in the methods that have both. The methods disagree on it if two put it in opposite orders, each by more than any stated margin, and it's otherwise too close to tell if one is within that margin. Signs are counted likewise. A percentage is null where the mean size is within the margin. Agreement between methods doesn't show that they're right.", "quantities": [{"quantity": "the segregation energy from a deep layer to the lowest site in the outermost layer of the atoms that it replaces, with any cover left in place, in eV", "methods_and_checks": ["Plane-wave PAW DFT on slabs in the DFT code, with no zero-point terms. The structures were relaxed with r²SCAN+rVV10, and any other method is a single point on those. This sort of step missed our check against measurements. Against 6 measured segregation enthalpies on Si(001) and Ge(001), r²SCAN+rVV10 was off by 0.29 eV on average (53% of their mean size), and too low in 4. On the same structures the error was 0.30 eV (53%) in HSE06-D3(BJ), 0.26 eV (47%) in rev-vdW-DF2, 0.28 eV (51%) in RPBE. Of 9 differences over 0.3 eV between those cases, r²SCAN+rVV10 had the right sign in 8, and was off by 0.39 eV (72%) on average. The references are all one laboratory's, from growth that may not have reached equilibrium, and no compound was checked. RPBE has no dispersion term, so can put a state that dispersion binds, as it does a large adsorbed molecule, far too high. The methods' agreement is therefore also counted without it. "], "members": [{"member": "B", "note": "Its own record lists a doubt.", "r²SCAN+rVV10": -0.93, "HSE06-D3(BJ)": -1.01, "rev-vdW-DF2": -0.89, "RPBE": -0.97, "ωB97M-V": -0.92}, {"member": "Sc", "r²SCAN+rVV10": -1.13, "HSE06-D3(BJ)": -1.09, "rev-vdW-DF2": -1.01, "RPBE": -1.05, "ωB97M-V": -1.19}], "agreement": {"margin": 0.03, "all methods but RPBE": {"on_each_member's_sign": {"agree": 2, "disagree": 0}, "on_each_pair's_order": {"agree": 1, "disagree": 0}}, "all methods": {"on_each_member's_sign": {"agree": 2, "disagree": 0}, "on_each_pair's_order": {"agree": 1, "disagree": 0}}, "HSE06-D3(BJ) against r²SCAN+rVV10": {"on_each_member's_sign": {"agree": 2, "disagree": 0}, "on_each_pair's_order": {"agree": 1, "disagree": 0}, "mean_difference": -0.02, "mean_absolute_difference_as_percent_of_the_mean_size": 5.8, "mean_absolute_difference_in_changes_between_members_as_percent_of_their_mean_size": 60.0}, "rev-vdW-DF2 against r²SCAN+rVV10": {"on_each_member's_sign": {"agree": 2, "disagree": 0}, "on_each_pair's_order": {"agree": 1, "disagree": 0}, "mean_difference": 0.08, "mean_absolute_difference_as_percent_of_the_mean_size": 7.8, "mean_absolute_difference_in_changes_between_members_as_percent_of_their_mean_size": 40.0}, "ωB97M-V against r²SCAN+rVV10": {"on_each_member's_sign": {"agree": 2, "disagree": 0}, "on_each_pair's_order": {"agree": 1, "disagree": 0}, "mean_difference": -0.025, "mean_absolute_difference_as_percent_of_the_mean_size": 3.4, "mean_absolute_difference_in_changes_between_members_as_percent_of_their_mean_size": 35.0}, "RPBE against r²SCAN+rVV10": {"on_each_member's_sign": {"agree": 2, "disagree": 0}, "on_each_pair's_order": {"agree": 1, "disagree": 0}, "mean_difference": 0.02, "mean_absolute_difference_as_percent_of_the_mean_size": 5.8, "mean_absolute_difference_in_changes_between_members_as_percent_of_their_mean_size": 60.0}}}, {"quantity": "the segregation energy from a deep layer to the lowest site in the second outermost layer of the atoms that it replaces, with any cover left in place, in eV", "methods_and_checks": ["Plane-wave PAW DFT on slabs in the DFT code, with no zero-point terms. The structures were relaxed with r²SCAN+rVV10, and any other method is a single point on those. This sort of step missed our check against measurements. Against 6 measured segregation enthalpies on Si(001) and Ge(001), r²SCAN+rVV10 was off by 0.29 eV on average (53% of their mean size), and too low in 4. On the same structures the error was 0.30 eV (53%) in HSE06-D3(BJ), 0.26 eV (47%) in rev-vdW-DF2, 0.28 eV (51%) in RPBE. Of 9 differences over 0.3 eV between those cases, r²SCAN+rVV10 had the right sign in 8, and was off by 0.39 eV (72%) on average. The references are all one laboratory's, from growth that may not have reached equilibrium, and no compound was checked. RPBE has no dispersion term, so can put a state that dispersion binds, as it does a large adsorbed molecule, far too high. The methods' agreement is therefore also counted without it. "], "members": [{"member": "B", "note": "Its own record lists a doubt.", "r²SCAN+rVV10": -0.28, "HSE06-D3(BJ)": -0.03, "rev-vdW-DF2": -0.3, "RPBE": -0.61, "ωB97M-V": -0.24}, {"member": "Sc", "r²SCAN+rVV10": -0.95, "HSE06-D3(BJ)": -0.89, "rev-vdW-DF2": -0.9, "RPBE": -0.99, "ωB97M-V": -0.96}], "agreement": {"margin": 0.03, "all methods but RPBE": {"on_each_member's_sign": {"agree": 1, "disagree": 0, "too_close_to_tell": 1}, "on_each_pair's_order": {"agree": 1, "disagree": 0}}, "all methods": {"on_each_member's_sign": {"agree": 1, "disagree": 0, "too_close_to_tell": 1}, "on_each_pair's_order": {"agree": 1, "disagree": 0}}, "HSE06-D3(BJ) against r²SCAN+rVV10": {"on_each_member's_sign": {"agree": 1, "disagree": 0, "too_close_to_tell": 1}, "on_each_pair's_order": {"agree": 1, "disagree": 0}, "mean_difference": 0.155, "mean_absolute_difference_as_percent_of_the_mean_size": 25.2, "mean_absolute_difference_in_changes_between_members_as_percent_of_their_mean_size": 28.4}, "rev-vdW-DF2 against r²SCAN+rVV10": {"on_each_member's_sign": {"agree": 2, "disagree": 0}, "on_each_pair's_order": {"agree": 1, "disagree": 0}, "mean_difference": 0.015, "mean_absolute_difference_as_percent_of_the_mean_size": 5.7, "mean_absolute_difference_in_changes_between_members_as_percent_of_their_mean_size": 10.4}, "ωB97M-V against r²SCAN+rVV10": {"on_each_member's_sign": {"agree": 2, "disagree": 0}, "on_each_pair's_order": {"agree": 1, "disagree": 0}, "mean_difference": 0.015, "mean_absolute_difference_as_percent_of_the_mean_size": 4.1, "mean_absolute_difference_in_changes_between_members_as_percent_of_their_mean_size": 7.5}, "RPBE against r²SCAN+rVV10": {"on_each_member's_sign": {"agree": 2, "disagree": 0}, "on_each_pair's_order": {"agree": 1, "disagree": 0}, "mean_difference": -0.185, "mean_absolute_difference_as_percent_of_the_mean_size": 30.1, "mean_absolute_difference_in_changes_between_members_as_percent_of_their_mean_size": 43.3}}}]}